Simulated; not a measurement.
{"formula": "NaEuPd4", "space_group": "F-43m", "property": "electric field gradients and quadrupole couplings", "method": {"name": "r²SCAN", "program": "our DFT code", "known_error": "In our tests on 74 crystals, none a known magnet or with a U, 83 quadrupole couplings lay typically 10% from the measured ones, but small ones can be far off, and in four salts with nearly degenerate d orbitals Fe's Mössbauer splittings were mostly 1.6 to 3 times too large."}, "notes": ["The gradients are for atoms at rest. Vzz is the tensor's principal value of largest size. A coupling is the size of eQVzz/h, for the isotope's tabulated quadrupole moment Q (Stone, IAEA, INDC(NDS)-0833, 2021).", "Spin–orbit coupling is left out, which can move the gradients at and beside Eu. In our tests it moved some heavy elements' by next to nothing, and Bi's in Bi₂Se₃ by over half.", "The gradient at Pd is what is left of large parts that cancel. In our repeats of gradients over 0.3 × 10²¹ V/m² that passed our other checks, our DFT code's and VASP's sizes differed by over a quarter at 3 of 36 sites of Pd and 12 of 55 of Pt.", "The gradients are those of the magnetic state, whose order, uneven filling of the orbitals or slight distortion can give a site a gradient or an asymmetry that the structure's symmetry forbids. Where it makes a site's atoms differ, the largest is given. An NQR line leaves out the hyperfine field of that order, which would split it.", "The remaining notes are on the crystal's structure and ground state.", "r²SCAN puts Eu's filled 4f levels too high, which narrows the gap of a compound of divalent Eu or closes it, and its volume can be 5% too small. It also binds trivalent Eu too weakly, by about 0.6 eV for each Eu atom beyond its usual error, in our test against measurement.", "r²SCAN can choose the wrong magnetic order in a metal."], "caution": "The crystal's structure or ground state is in some doubt; see the notes after the results.", "values": {"sites": {"Na": {"Vzz_1e21_V_per_m2": 0.0}, "Eu": {"Vzz_1e21_V_per_m2": 0.0}, "Pd": {"Vzz_1e21_V_per_m2": -9.15, "asymmetry": 0.0, "Vzz_axis": "along ⟨111⟩", "isotope": "105Pd", "quadrupole_coupling_size_MHz": 146, "highest_NQR_line_MHz": 43.8}}}, "structure": {"cell": {"a": 7.648}, "sites": [["Na", "4a", 0, 0, 0], ["Eu", "4c", 0.25, 0.25, 0.25], ["Pd", "16e", 0.6252, 0.6252, 0.6252]], "relaxed_in": "r²SCAN", "starting_structure": "a calculated one from the Open Quantum Materials Database"}, "ground_state": {"method": "r²SCAN", "program": "our DFT code", "energy_above_hull_meV_per_atom": 0, "magnetic_order": "ferromagnetic", "kind_of_order_is_decided_in_this_method": false}, "notes_on_the_results": {"notes": ["Among the atoms of Pd, Vzz lies along 4 different directions.", "By Löwdin's projections, Pd's d orbitals hold 9.38 electrons, and dxy + dx²−y² − (dxz + dyz)/2 − dz² is +0.11, with z along the axis of Vzz. These counts move charge from anions to cations, so they compare only between sites with like neighbours, and to about 0.03 electron. A positive imbalance makes Vzz more positive, but uneven p orbitals, which aren't counted, often outweigh it.", "The remaining notes are on the crystal's structure and ground state.", "The magnetic order is undecided, since the lowest states are too close to rank with confidence."]}, "run_times": {"this_property": ["Our DFT code, r²SCAN single point with electric field gradients (6 atoms, 15×15×15 k-mesh, spin-polarised): 49 s on 16 vCPUs (Intel Xeon).", "Our DFT code, r²SCAN single point with electric field gradients (6 atoms, 12×12×12 k-mesh, spin-polarised): 3.8 min on 4 vCPUs (Intel Xeon).", "Our DFT code, r²SCAN single point (6 atoms, 1,024 k-points, spin-polarised): 2.1 min on 4 vCPUs (Intel Xeon).", "Together these used 37 vCPU-minutes."]}}